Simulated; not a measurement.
{"formula": "Rb3LiU2S6", "space_group": "C2/m", "property": "magnetic ground state among collinear orders", "method": {"name": "r²SCAN+rVV10", "program": "dft", "known_error": "On compounds of Ce, Yb and the actinides in our tests, it told rightly whether a magnet has a net moment or is an antiferromagnet in 29 of 41, and gave moments to 30 of 43 that have no magnetic order. Its competing phases and elements may have used any of our builds. Put on one zero, their energies agreed within 0.13 meV per atom in nine of ten, but about one magnetic run in fifty ended in another state."}, "notes": ["The moments are spins alone, and a site's is that within a sphere whose radius is about 0.4 of its atom's shortest bond.", "A label such as S1 counts that element's sites, in the structure's order.", "The values with spin–orbit coupling rest on a further run, with no atom moved and the spins started along c. All the others leave it out. A small change in an actinide's spin doesn't show that the coupling matters little.", "The polarisation is averaged over about 0.1 eV.", "A partly filled 5f shell has several states in r²SCAN, and a calculation can end in one that is up to 0.1 eV per atom above the lowest, with another gap and another ranking of the magnetic orders.", "The moments on uranium are the spins alone, without the orbital moment, which opposes the spin and is usually as large or larger. The real moments on uranium, and their order, may be quite different, or they may vanish.", "The ground state's two gaps alone don't show whether spin–orbit coupling has inverted the bands.", "r²SCAN+rVV10 can give a metal moments that are too large, or that the real one lacks, and can choose the wrong order."], "caution": "Some of these results are doubtful; see the notes after them.", "structure": {"cell": {"a": 7.032, "b": 12.192, "c": 7.912, "beta": 106.99}, "sites": [["Rb", "2a", 0, 0, 0], ["Rb", "4g", 0, 0.3425, 0], ["Li", "2d", 0, 0.5, 0.5], ["U", "4h", 0, 0.1672, 0.5], ["S", "4i", 0.2158, 0, 0.6889], ["S", "8j", 0.2399, 0.3244, 0.6949]], "relaxed_in": "r²SCAN+rVV10", "starting_structure": "a calculated one from the Alexandria database"}, "values": {"magnetic_order": "ferromagnetic", "kind_of_order_is_decided_in_this_method": false, "net_moment_μB_per_formula_unit": 4.0, "magnetisation_T": 0.14, "site_moments_μB": {"U": 1.94, "S1": -0.07, "S2": -0.07}, "spin_polarisation_at_fermi_level_percent": 100, "whole_band_gap_of_the_insulating_spin_eV": 3.28, "with_spin_orbit": {"sizes_of_spin_moments_μB": {"U": 1.79}, "net_spin_moment_μB_per_formula_unit": 3.76}, "without_it_on_the_same_k_points": {"sizes_of_spin_moments_μB": {"U": 1.94}, "net_spin_moment_μB_per_formula_unit": 4.0}, "list_of_orders": [{"order": "parallel spins", "energy_meV_per_magnetic_atom": 0}, {"order": "spins opposed in none of the U–U pairs at 4.05 Å, none at 4.08 Å and all at 7.91 Å", "energy_meV_per_magnetic_atom": 0.0}, {"order": "spins opposed in half of the U–U pairs at 4.05 Å, none at 4.08 Å and none at 7.91 Å", "energy_meV_per_magnetic_atom": 21}, {"order": "spins opposed in half of the U–U pairs at 4.05 Å, none at 4.08 Å and all at 7.91 Å", "energy_meV_per_magnetic_atom": 21}, {"order": "spins opposed in all of the U–U pairs at 4.05 Å, all at 4.08 Å and all at 7.91 Å", "energy_meV_per_magnetic_atom": 101}]}, "ground_state": {"method": "r²SCAN+rVV10", "program": "dft", "energy_above_hull_meV_per_atom": 10}, "notes_on_the_results": {"notes": ["By their coarse meshes of k-points, the list's energies can be several meV off.", "The magnetic order is undecided, since the lowest states are too close to rank with confidence. One of them has opposed spins and no net moment, and the values are for another.", "This is the lowest state found from 14 collinear starts. The list's distances and energies, per U, are from rougher runs with fewer k-points, on the structure relaxed from parallel spins. With the full k-points, and relaxed only where that promised a gain, the best other state lies within 0.1 meV per U of it. The list leaves out further states, from +24 up.", "It is a half-metal, with its gap in the minority spin. r²SCAN puts the filled 5f levels of uranium too high and the empty ones too low, which can close a gap, and then makes its magnetic order and spin polarisation unreliable.", "The ground state's bands, in r²SCAN+rVV10, touch or overlap only slightly, and that functional can close a real gap."]}}